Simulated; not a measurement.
{"formula": "NaPbZnCl5", "space_group": "C2/c", "property": "relaxed structure and formation energy", "method": {"name": "r²SCAN+rVV10", "program": "dft"}, "notes": ["A learned potential took the relaxation's first steps, and DFT finished it. No distortion of lower symmetry was looked for, except any that an order of spins or orbitals brings, so the crystal may be unstable against one.", "The values with spin–orbit coupling rest on a further run, with no atom moved. All the others leave it out. In our tests on four compounds of Pb, formation energies lay 0.12 eV per atom below measured enthalpies on average without the coupling, and 0.03 below with it.", "The hull is built from a list of measured and predicted phases of these elements, in the same method. Most of those were relaxed by a learned potential and then loosely by DFT, which in a few left the potential's cell as it was.", "Without spin–orbit coupling, which lowers free atoms of Tl, Pb, Bi and Po, the cohesive energy is too high.", "A label such as Cl1 counts that element's sites, in the structure's order.", "The formation energy is relative to bcc Na, fcc Pb, hcp Zn and Cl₂ molecules.", "Our list of phases has no other structure of this formula, so none was compared.", "Without spin–orbit coupling, the gap in r²SCAN+rVV10 of a halide of Tl or Pb is typically about 10% too narrow.", "With spin–orbit coupling a gap in r²SCAN+rVV10 is usually too narrow, so it needn't be nearer the real one than the gap without."], "values": {"formation_energy_eV_per_atom": -1.562, "energy_above_hull_meV_per_atom": 62, "cohesive_energy_eV_per_atom": 3.12, "band_gap_eV": 3.74, "gap_is_direct": false, "least_direct_gap_eV": 3.76, "density_g_per_cm3": 3.83, "volume_Å3_per_atom": 25.64, "magnetic_order": "none", "formation_energy_with_spin_orbit_eV_per_atom": -1.523, "band_gap_with_spin_orbit_eV": 3.32, "least_direct_gap_with_spin_orbit_eV": 3.34, "dimensions_of_bonding": 3, "is_polar": false, "nearest_neighbours_Å": {"Zn–Cl": 2.25, "Na–Cl": 2.55, "Pb–Cl": 2.64}, "neighbours": {"Na": "6 Cl (2 at 2.55, 2 at 2.80 and 2 at 2.82 Å) [NaCl₆ octahedron, uneven bonds, angles 78 to 102°]", "Pb": "5 Cl (1 at 2.64, 2 at 2.95 and 2 at 3.23 Å) [2 more Cl at 3.42 Å]", "Zn": "4 Cl (2 at 2.25 and 2 at 2.28 Å) [ZnCl₄ tetrahedron, angles 102 to 116°]", "Cl1": "2 Na at 2.55 Å and 1 Pb at 2.64 Å", "Cl2": "1 Zn at 2.28 Å, 1 Na at 2.82 Å and 1 Pb at 2.95 Å", "Cl3": "1 Zn at 2.25 Å, 1 Na at 2.80 Å and 1 Pb at 3.23 Å"}, "shortest_distances_of_other_pairs_Å": {"Pb–Zn": 3.88}, "lowest_mixture_of_other_formulas": [{"formula": "Na2ZnCl4", "space_group": "Pnma", "share_of_atoms": 0.438, "formation_energy_eV_per_atom": -1.849, "structure_is_from": "the Materials Project"}, {"formula": "PbCl2", "space_group": "Pnma", "share_of_atoms": 0.375, "formation_energy_eV_per_atom": -1.464, "structure_is_from": "the Materials Project"}, {"formula": "ZnCl2", "space_group": "P4_2/nmc", "share_of_atoms": 0.188, "formation_energy_eV_per_atom": -1.424, "structure_is_from": "the Materials Project"}], "energy_above_that_mixture_meV_per_atom": 62}, "structure": {"cell": {"a": 8.557, "b": 11.563, "c": 8.947, "beta": 112.07}, "sites": [["Na", "4a", 0, 0, 0], ["Pb", "4e", 0, 0.3334, 0.25], ["Zn", "4e", 0, 0.6691, 0.25], ["Cl", "4e", 0, 0.1051, 0.25], ["Cl", "8f", 0.1348, 0.2166, 0.6288], ["Cl", "8f", 0.1687, 0.4393, 0.9573]], "relaxed_in": "r²SCAN+rVV10", "before_relaxation": {"source": "a calculated one from the Alexandria database", "space_group": "C2/c", "cell": {"a": 8.792, "b": 11.749, "c": 9.372, "beta": 113.28}, "sites": [["Na", "4a", 0, 0, 0], ["Pb", "4e", 0, 0.3301, 0.25], ["Zn", "4e", 0, 0.6669, 0.25], ["Cl", "4e", 0, 0.1023, 0.25], ["Cl", "8f", 0.1328, 0.2199, 0.6323], ["Cl", "8f", 0.166, 0.4489, 0.9443]]}}, "notes_on_the_results": {"notes": ["Through its 6 Cl, Na shares edges with 2 Pb, and corners with 2 Na (Na–Cl–Na 123°), 2 Pb and 4 Zn. Through its 5 Cl, Pb shares edges with 2 Na and 1 Zn, and corners with 2 Na and 2 Zn. Through its 4 Cl, Zn shares an edge with 1 Pb, and corners with 4 Na and 2 Pb.", "No moments survive from a start with parallel spins.", "The band gap is indirect, from a point near k = (0.33, 0.04, −0.23) to Γ. At their nearest, the two edges' k-points lie 0.25 Å⁻¹ apart. The least direct gap lies at Γ. Here k is in the reciprocal axes of the conventional cell."], "on_the_method": {"known_error": "On compounds with a large volume per atom in our tests, it missed measured formation enthalpies by 0.06 eV per atom and volumes by 1.7% on average. Its competing phases and elements may have used any of our builds. Put on one zero, their energies agreed within 0.13 meV per atom in nine of ten, but about one magnetic run in fifty ended in another state."}}, "run_times": {"relaxation_and_ground_state": ["The learned potential PET-MAD, first guess at the structure, which DFT may not use (16 atoms): 13 s on 4 vCPUs (AMD EPYC).", "r²SCAN+rVV10 single point, 2 runs (16 atoms): 10 s (18 k-points) and 38 s (24 k-points, spin-polarised) on 4 vCPUs (Intel Xeon).", "r²SCAN+rVV10 single point (16 atoms, 96 k-points): 8 s on 16 vCPUs (Intel Xeon).", "r²SCAN+rVV10 relaxation (16 atoms, 24 k-points, 7 steps): 8 s on 16 vCPUs (Intel Xeon).", "r²SCAN+rVV10 single point with band energies, 3 runs (16 atoms, 24 k-points): from 5 s (bands at 15 k-points) to 13 s (bands at 73 k-points) on 16 vCPUs (Intel Xeon), summing to 25 s.", "r²SCAN+rVV10+SOC single point with band energies, 2 runs (16 atoms, 18 k-points): 16 s (bands at 12 k-points) and 21 s (with a search for the band edges over many further k-points) on 16 vCPUs (Intel Xeon).", "Together these used 25 vCPU-minutes."]}}